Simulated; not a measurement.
{"material": "amorphous Si₀.₆Ge₀.₄O₁.₄₅N₀.₃₆ on GaN", "family": "amorphous insulators on GaN and silicon carbide", "design": {"channel": "GaN", "host": "Si", "guest": "Ge", "share": 0.4, "nitrogen": 0.2}, "what": "one periodic stack of amorphous Si₀.₆Ge₀.₄O₁.₄₅N₀.₃₆ and GaN(0001), with two interfaces", "formula": "Ga120Ge18H18N138O72Si27", "method": "Quenched from the melt with the learned potential PET-MAD, and partly relaxed in r²SCAN with the channel's inner planes held. The barriers use this stack's line-up, HSE06 edges for the channel, and dielectric-dependent PBE0 edges for the vibrating glass. The channel is two mirrored halves, whose backs are capped with hydrogen and face each other across a gap.", "check_against_measurements": {"summary": "Barriers for holes were compared with 18 photoemission values from three groups, mostly of simple oxides on GaN. A change of insulator within one group's values was 0.63 eV off, against 1.03 eV for predicting no change, but among the metal oxides alone it was hardly better than predicting no change. Barriers for electrons failed the same check (1.6 eV off, no better than no change), and oxynitrides, the interface's own dipole and the other properties are unchecked.", "properties": {"barrier for holes": {"bar": "missed, with an error in a change of 0.63 eV, where 0.5 was allowed and predicting no change gives 1.03", "least_change_taken_as_resolved": "0.65 eV"}}, "failed": {"barrier for electrons": "an error in a change of 1.63 eV, against a bar of 0.50 and 1.60 for predicting no change"}}, "known_limit": "Against 12 measured cases on GaN and SiC, ten of this method's conduction edges were within about 0.8 eV, as often high as low. MgO's was about 3 eV too low, and that of an oxide of Al and Ti 1.5 eV too high. So a change in the barrier for electrons between insulators was no better than predicting none.", "caveats": ["By our own rule, a cell is partly crystallised if its cations' strongest Bragg peak is over half a perfect crystal's. Glassy ones have 0.15 to 0.4 of it, and some lie between.", "The hybrid's gaps of these glasses can miss those of real films by about 2 eV either way. Silica's is 9.9 eV against a measured 8.9 (Afanas'ev and Stesmans, 2000), and MgO's barriers on GaN are 2.3 eV for holes and 0.1 for electrons, against a measured 1.2 and 2.8 (Supardan and colleagues, 2019)."], "against_photoemission": "This very pair wasn't compared. In the check's SiO₂ on GaN, the barrier for holes is within 0.1 eV of the median of 2 series of measurements (whose values span 1.2 eV). Nitrogen moves the valence edge, and this design may miss by another amount.", "quench_ps": 14.1, "partly_crystallised": false, "strongest_bragg_peak_of_the_cations": 0.195, "barriers_ev": {"electrons": null, "holes": null}, "r2scan_gap_at_one_k_point_ev": 0.229, "largest_force_left_ev_angstrom": 0.304, "structure_from_learned_potential": {"lattice_angstrom": [[9.567, 5.524, 0.0], [-9.567, 5.524, 0.0], [0.0, 0.0, 48.641]], "sites_fractional": [["Ga", 0.0002, 0.5042, 0.5731], ["Ga", 0.1684, 0.8345, 0.5781], ["Ga", 0.0057, 0.0058, 0.5773], ["Ga", 0.1748, 0.343, 0.5755], ["Ga", 0.3336, 0.6698, 0.5762], ["Ga", 0.3411, 0.1796, 0.5813], ["Ga", 0.5054, 0.5071, 0.5752], ["Ga", 0.6691, 0.8363, 0.5748], ["Ga", 0.4992, 0.9936, 0.5772], ["Ga", 0.6708, 0.3399, 0.5788], ["Ga", 0.8362, 0.6728, 0.5763], ["Ga", 0.8463, 0.1704, 0.58], ["N", 0.1675, 0.6721, 0.5617], ["N", 0.3352, 0.0081, 0.5661], ["N", 0.1751, 0.1741, 0.564], ["N", 0.3373, 0.5052, 0.562], ["N", 0.5014, 0.8309, 0.5617], ["N", 0.5053, 0.3374, 0.5638], ["N", 0.6713, 0.6707, 0.5626], ["N", 0.8394, 0.0057, 0.5634], ["N", 0.6724, 0.1676, 0.5672], ["N", 0.8325, 0.5021, 0.5624], ["N", 0.0045, 0.8393, 0.5642], ["N", 0.0048, 0.3382, 0.5636], ["Ga", 0.1674, 0.6681, 0.5228], ["Ga", 0.3331, 0.0018, 0.525], ["Ga", 0.1689, 0.1675, 0.5241], ["Ga", 0.3336, 0.5007, 0.5229], ["Ga", 0.4998, 0.8326, 0.5227], ["Ga", 0.5001, 0.3329, 0.5241], ["Ga", 0.6672, 0.6669, 0.5231], ["Ga", 0.8348, 0.0015, 0.5237], ["Ga", 0.6681, 0.1669, 0.5252], ["Ga", 0.832, 0.4998, 0.5231], ["Ga", 0.001, 0.8343, 0.524], ["Ga", 0.0005, 0.3331, 0.5234], ["N", 0.0, 0.5, 0.5103], ["N", 0.1667, 0.8333, 0.5103], ["N", 0.0, 0.0, 0.5103], ["N", 0.1667, 0.3333, 0.5103], ["N", 0.3333, 0.6667, 0.5103], ["N", 0.3333, 0.1667, 0.5103], ["N", 0.5, 0.5, 0.5103], ["N", 0.6667, 0.8333, 0.5103], ["N", 0.5, 0.0, 0.5103], ["N", 0.6667, 0.3333, 0.5103], ["N", 0.8333, 0.6667, 0.5103], ["N", 0.8333, 0.1667, 0.5103], ["Ga", 0.0, 0.5, 0.47], ["Ga", 0.1667, 0.8333, 0.47], ["Ga", 0.0, 0.0, 0.47], ["Ga", 0.1667, 0.3333, 0.47], ["Ga", 0.3333, 0.6667, 0.47], ["Ga", 0.3333, 0.1667, 0.47], ["Ga", 0.5, 0.5, 0.47], ["Ga", 0.6667, 0.8333, 0.47], ["Ga", 0.5, 0.0, 0.47], ["Ga", 0.6667, 0.3333, 0.47], ["Ga", 0.8333, 0.6667, 0.47], ["Ga", 0.8333, 0.1667, 0.47], ["N", 0.1667, 0.6667, 0.4569], ["N", 0.3333, 1.0, 0.4569], ["N", 0.1667, 0.1667, 0.4569], ["N", 0.3333, 0.5, 0.4569], ["N", 0.5, 0.8333, 0.4569], ["N", 0.5, 0.3333, 0.4569], ["N", 0.6667, 0.6667, 0.4569], ["N", 0.8333, 1.0, 0.4569], ["N", 0.6667, 0.1667, 0.4569], ["N", 0.8333, 0.5, 0.4569], ["N", 0.0, 0.8333, 0.4569], ["N", 1.0, 0.3333, 0.4569], ["Ga", 0.1667, 0.6667, 0.4166], ["Ga", 0.3333, 1.0, 0.4166], ["Ga", 0.1667, 0.1667, 0.4166], ["Ga", 0.3333, 0.5, 0.4166], ["Ga", 0.5, 0.8333, 0.4166], ["Ga", 0.5, 0.3333, 0.4166], ["Ga", 0.6667, 0.6667, 0.4166], ["Ga", 0.8333, 1.0, 0.4166], ["Ga", 0.6667, 0.1667, 0.4166], ["Ga", 0.8333, 0.5, 0.4166], ["Ga", 0.0, 0.8333, 0.4166], ["Ga", 1.0, 0.3333, 0.4166], ["N", 0.0, 0.5, 0.4035], ["N", 0.1667, 0.8333, 0.4035], ["N", 0.0, 0.0, 0.4035], ["N", 0.1667, 0.3333, 0.4035], ["N", 0.3333, 0.6667, 0.4035], ["N", 0.3333, 0.1667, 0.4035], ["N", 0.5, 0.5, 0.4035], ["N", 0.6667, 0.8333, 0.4035], ["N", 0.5, 0.0, 0.4035], ["N", 0.6667, 0.3333, 0.4035], ["N", 0.8333, 0.6667, 0.4035], ["N", 0.8333, 0.1667, 0.4035], ["Ga", 0.0, 0.5, 0.3633], ["Ga", 0.1667, 0.8333, 0.3633], ["Ga", 0.0, 0.0, 0.3633], ["Ga", 0.1667, 0.3333, 0.3633], ["Ga", 0.3333, 0.6667, 0.3633], ["Ga", 0.3333, 0.1667, 0.3633], ["Ga", 0.5, 0.5, 0.3633], ["Ga", 0.6667, 0.8333, 0.3633], ["Ga", 0.5, 0.0, 0.3633], ["Ga", 0.6667, 0.3333, 0.3633], ["Ga", 0.8333, 0.6667, 0.3633], ["Ga", 0.8333, 0.1667, 0.3633], ["N", 0.1667, 0.6667, 0.3501], ["N", 0.3333, 1.0, 0.3501], ["N", 0.1667, 0.1667, 0.3501], ["N", 0.3333, 0.5, 0.3501], ["N", 0.5, 0.8333, 0.3501], ["N", 0.5, 0.3333, 0.3501], ["N", 0.6667, 0.6667, 0.3501], ["N", 0.8333, 1.0, 0.3501], ["N", 0.6667, 0.1667, 0.3501], ["N", 0.8333, 0.5, 0.3501], ["N", 0.0, 0.8333, 0.3501], ["N", 1.0, 0.3333, 0.3501], ["H", 0.3333, 1.0, 0.3291], ["H", 0.1667, 0.1667, 0.3291], ["H", 0.3333, 0.5, 0.3291], ["H", 0.5, 0.8333, 0.3291], ["H", 0.6667, 0.6667, 0.3291], ["H", 0.6667, 0.1667, 0.3291], ["H", 0.8333, 0.5, 0.3291], ["H", 0.0, 0.8333, 0.3291], ["H", 1.0, 0.3333, 0.3291], ["Ga", 0.995, 0.4966, 0.0005], ["Ga", 0.1613, 0.8301, 0.0024], ["Ga", 0.9947, 0.9914, 0.0037], ["Ga", 0.1649, 0.334, 0.0003], ["Ga", 0.3312, 0.6694, 0.0001], ["Ga", 0.3358, 0.1647, 0.9997], ["Ga", 0.4931, 0.4986, 0.999], ["Ga", 0.6664, 0.8345, 0.0006], ["Ga", 0.4984, 0.9981, 0.0017], ["Ga", 0.6622, 0.3292, 0.001], ["Ga", 0.8296, 0.6596, 0.9984], ["Ga", 0.8381, 0.1665, 0.9988], ["N", 0.1632, 0.6633, 0.0133], ["N", 0.3321, 0.9972, 0.0139], ["N", 0.1661, 0.1646, 0.0111], ["N", 0.3283, 0.5006, 0.0135], ["N", 0.4989, 0.8329, 0.0133], ["N", 0.4966, 0.3345, 0.0133], ["N", 0.6638, 0.6639, 0.0116], ["N", 0.833, 0.0008, 0.0151], ["N", 0.6678, 0.1625, 0.0127], ["N", 0.8278, 0.496, 0.0139], ["N", 0.9931, 0.8249, 0.0153], ["N", 0.9997, 0.3315, 0.0133], ["Ga", 0.1661, 0.6656, 0.0535], ["Ga", 0.3333, 0.9999, 0.0539], ["Ga", 0.1673, 0.167, 0.0531], ["Ga", 0.333, 0.5002, 0.0534], ["Ga", 0.5001, 0.8332, 0.0537], ["Ga", 0.5, 0.3342, 0.0533], ["Ga", 0.6669, 0.6661, 0.0526], ["Ga", 0.8327, 0.0004, 0.0543], ["Ga", 0.6677, 0.1664, 0.0533], ["Ga", 0.8328, 0.5002, 0.0535], ["Ga", 0.9984, 0.8311, 0.0545], ["Ga", 0.9997, 0.3328, 0.0534], ["N", 0.0, 0.5, 0.0666], ["N", 0.1667, 0.8333, 0.0666], ["N", 0.0, 0.0, 0.0666], ["N", 0.1667, 0.3333, 0.0666], ["N", 0.3333, 0.6667, 0.0666], ["N", 0.3333, 0.1667, 0.0666], ["N", 0.5, 0.5, 0.0666], ["N", 0.6667, 0.8333, 0.0666], ["N", 0.5, 0.0, 0.0666], ["N", 0.6667, 0.3333, 0.0666], ["N", 0.8333, 0.6667, 0.0666], ["N", 0.8333, 0.1667, 0.0666], ["Ga", 0.0, 0.5, 0.1068], ["Ga", 0.1667, 0.8333, 0.1068], ["Ga", 0.0, 0.0, 0.1068], ["Ga", 0.1667, 0.3333, 0.1068], ["Ga", 0.3333, 0.6667, 0.1068], ["Ga", 0.3333, 0.1667, 0.1068], ["Ga", 0.5, 0.5, 0.1068], ["Ga", 0.6667, 0.8333, 0.1068], ["Ga", 0.5, 0.0, 0.1068], ["Ga", 0.6667, 0.3333, 0.1068], ["Ga", 0.8333, 0.6667, 0.1068], ["Ga", 0.8333, 0.1667, 0.1068], ["N", 0.1667, 0.6667, 0.12], ["N", 0.3333, 1.0, 0.12], ["N", 0.1667, 0.1667, 0.12], ["N", 0.3333, 0.5, 0.12], ["N", 0.5, 0.8333, 0.12], ["N", 0.5, 0.3333, 0.12], ["N", 0.6667, 0.6667, 0.12], ["N", 0.8333, 1.0, 0.12], ["N", 0.6667, 0.1667, 0.12], ["N", 0.8333, 0.5, 0.12], ["N", 0.0, 0.8333, 0.12], ["N", 1.0, 0.3333, 0.12], ["Ga", 0.1667, 0.6667, 0.1602], ["Ga", 0.3333, 1.0, 0.1602], ["Ga", 0.1667, 0.1667, 0.1602], ["Ga", 0.3333, 0.5, 0.1602], ["Ga", 0.5, 0.8333, 0.1602], ["Ga", 0.5, 0.3333, 0.1602], ["Ga", 0.6667, 0.6667, 0.1602], ["Ga", 0.8333, 1.0, 0.1602], ["Ga", 0.6667, 0.1667, 0.1602], ["Ga", 0.8333, 0.5, 0.1602], ["Ga", 0.0, 0.8333, 0.1602], ["Ga", 1.0, 0.3333, 0.1602], ["N", 0.0, 0.5, 0.1733], ["N", 0.1667, 0.8333, 0.1733], ["N", 0.0, 0.0, 0.1733], ["N", 0.1667, 0.3333, 0.1733], ["N", 0.3333, 0.6667, 0.1733], ["N", 0.3333, 0.1667, 0.1733], ["N", 0.5, 0.5, 0.1733], ["N", 0.6667, 0.8333, 0.1733], ["N", 0.5, 0.0, 0.1733], ["N", 0.6667, 0.3333, 0.1733], ["N", 0.8333, 0.6667, 0.1733], ["N", 0.8333, 0.1667, 0.1733], ["Ga", 0.0, 0.5, 0.2136], ["Ga", 0.1667, 0.8333, 0.2136], ["Ga", 0.0, 0.0, 0.2136], ["Ga", 0.1667, 0.3333, 0.2136], ["Ga", 0.3333, 0.6667, 0.2136], ["Ga", 0.3333, 0.1667, 0.2136], ["Ga", 0.5, 0.5, 0.2136], ["Ga", 0.6667, 0.8333, 0.2136], ["Ga", 0.5, 0.0, 0.2136], ["Ga", 0.6667, 0.3333, 0.2136], ["Ga", 0.8333, 0.6667, 0.2136], ["Ga", 0.8333, 0.1667, 0.2136], ["N", 0.1667, 0.6667, 0.2267], ["N", 0.3333, 1.0, 0.2267], ["N", 0.1667, 0.1667, 0.2267], ["N", 0.3333, 0.5, 0.2267], ["N", 0.5, 0.8333, 0.2267], ["N", 0.5, 0.3333, 0.2267], ["N", 0.6667, 0.6667, 0.2267], ["N", 0.8333, 1.0, 0.2267], ["N", 0.6667, 0.1667, 0.2267], ["N", 0.8333, 0.5, 0.2267], ["N", 0.0, 0.8333, 0.2267], ["N", 1.0, 0.3333, 0.2267], ["H", 0.3333, 1.0, 0.2477], ["H", 0.1667, 0.1667, 0.2477], ["H", 0.3333, 0.5, 0.2477], ["H", 0.5, 0.8333, 0.2477], ["H", 0.6667, 0.6667, 0.2477], ["H", 0.6667, 0.1667, 0.2477], ["H", 0.8333, 0.5, 0.2477], ["H", 0.0, 0.8333, 0.2477], ["H", 1.0, 0.3333, 0.2477], ["Si", 0.2196, 0.3201, 0.6822], ["Si", 0.1252, 0.9103, 0.858], ["Ge", 0.9021, 0.586, 0.8633], ["O", 0.9724, 0.123, 0.8514], ["N", 0.4269, 0.7789, 0.8168], ["O", 0.694, 0.8477, 0.6111], ["O", 0.9627, 0.9422, 0.6965], ["O", 0.4804, 0.3582, 0.8675], ["O", 0.2414, 0.1931, 0.8375], ["O", 0.5188, 0.8088, 0.7509], ["N", 0.8705, 0.1333, 0.9608], ["O", 0.1946, 0.3214, 0.6156], ["N", 0.4707, 0.7146, 0.81], ["Ge", 0.2592, 0.8043, 0.8836], ["Ge", 0.4364, 0.1766, 0.7526], ["Ge", 0.3586, 0.5713, 0.881], ["Si", 0.5119, 0.1691, 0.9499], ["O", 0.745, 0.8379, 0.9259], ["O", 0.9153, 0.3518, 0.6789], ["O", 0.7856, 0.6168, 0.8818], ["Si", 0.8927, 0.1041, 0.8807], ["N", 0.3577, 0.4426, 0.6618], ["Si", 0.4823, 0.324, 0.6971], ["O", 0.8081, 0.4173, 0.9137], ["Si", 0.3262, 0.5197, 0.9485], ["O", 0.1729, 0.3661, 0.9592], ["O", 0.0952, 0.0069, 0.8775], ["O", 0.4509, 0.6439, 0.7037], ["Si", 0.6812, 0.5723, 0.7305], ["O", 0.907, 0.3445, 0.7345], ["O", 0.0638, 0.748, 0.8709], ["O", 0.2614, 0.187, 0.9127], ["O", 0.5262, 0.8621, 0.9132], ["N", 0.3034, 0.2328, 0.7624], ["Ge", 0.4558, 0.392, 0.7787], ["Si", 0.9906, 0.5193, 0.6736], ["Si", 0.1419, 0.6363, 0.6233], ["O", 0.439, 0.8917, 0.6089], ["O", 0.3161, 0.5206, 0.9158], ["O", 0.5469, 0.1186, 0.635], ["O", 0.0734, 0.7056, 0.8109], ["Si", 0.463, 0.9507, 0.6398], ["N", 0.3442, 0.678, 0.9606], ["O", 0.0501, 0.905, 0.9234], ["O", 0.0516, 0.1341, 0.7992], ["O", 0.1502, 0.7809, 0.6146], ["Si", 0.0458, 0.1748, 0.6277], ["O", 0.0286, 0.3879, 0.9173], ["N", 0.6851, 0.376, 0.6179], ["O", 0.4736, 0.5184, 0.6117], ["O", 0.0608, 0.8258, 0.7308], ["Ge", 0.4538, 0.6365, 0.7403], ["Si", 0.959, 0.2993, 0.7064], ["O", 0.4426, 0.4246, 0.8139], ["N", 0.5558, 0.6695, 0.8841], ["O", 0.7801, 0.5039, 0.7368], ["O", 0.9229, 0.1975, 0.6152], ["O", 0.5532, 0.3028, 0.7769], ["O", 0.9748, 0.5158, 0.6125], ["O", 0.8391, 0.6607, 0.6136], ["O", 0.8254, 0.5369, 0.8313], ["N", 0.0474, 0.9251, 0.8298], ["Si", 0.3545, 0.3581, 0.8423], ["O", 0.8279, 0.9809, 0.6574], ["O", 0.8747, 0.5472, 0.6591], ["N", 0.0835, 0.1874, 0.6631], ["O", 0.4919, 0.0027, 0.9591], ["O", 0.9878, 0.0087, 0.748], ["O", 0.5518, 0.897, 0.6573], ["Si", 0.6461, 0.8312, 0.9008], ["Si", 0.0457, 0.8342, 0.8008], ["Si", 0.3605, 0.3848, 0.6282], ["O", 0.891, 0.1321, 0.7045], ["O", 0.27, 0.5525, 0.7459], ["Si", 0.5374, 0.2596, 0.6354], ["O", 0.9413, 0.9203, 0.967], ["Si", 0.9076, 0.5881, 0.802], ["O", 0.374, 0.1587, 0.9632], ["O", 0.9571, 0.4555, 0.9641], ["N", 0.3856, 0.2422, 0.6206], ["N", 0.6572, 0.3128, 0.9621], ["Ge", 0.6688, 0.8477, 0.6452], ["O", 0.0567, 0.5999, 0.7548], ["O", 0.6238, 0.6892, 0.6609], ["N", 0.3826, 0.9952, 0.7494], ["O", 0.2952, 0.79, 0.7172], ["O", 0.858, 0.4515, 0.7834], ["O", 0.3252, 0.9027, 0.6578], ["O", 0.2537, 0.0155, 0.6953], ["Ge", 0.6063, 0.5393, 0.8862], ["O", 0.2713, 0.8333, 0.9185], ["O", 0.5488, 0.4363, 0.9161], ["Ge", 0.0101, 0.2502, 0.9381], ["Si", 0.1023, 0.055, 0.9087], ["O", 0.5224, 0.2517, 0.7213], ["Ge", 0.4346, 0.2686, 0.9031], ["Ge", 0.5131, 0.9375, 0.7276], ["O", 0.1316, 0.3667, 0.7037], ["Si", 0.9393, 0.0577, 0.681], ["N", 0.2828, 0.4358, 0.858], ["Ge", 0.2422, 0.9192, 0.7237], ["Ge", 0.4034, 0.8323, 0.9397], ["O", 0.2886, 0.9475, 0.8628], ["Si", 0.9953, 0.8152, 0.952], ["O", 0.1313, 0.5944, 0.6554], ["Ge", 0.8178, 0.466, 0.9491], ["O", 0.8888, 0.717, 0.7891], ["O", 0.0426, 0.0405, 0.6141], ["N", 0.8537, 0.648, 0.9577], ["N", 0.5846, 0.5031, 0.7007], ["O", 0.1374, 0.8382, 0.9658], ["Si", 0.0734, 0.0981, 0.8305], ["O", 0.3151, 0.2771, 0.7011], ["O", 0.3049, 0.6918, 0.8707], ["Si", 0.9051, 0.3696, 0.8973], ["N", 0.997, 0.126, 0.9101], ["O", 0.5249, 0.2901, 0.6677], ["O", 0.9658, 0.4768, 0.8714], ["Si", 0.5055, 0.5747, 0.6805], ["Ge", 0.2006, 0.962, 0.6592], ["Si", 0.9472, 0.877, 0.7269], ["O", 0.8345, 0.2128, 0.8847], ["O", 0.4459, 0.4986, 0.9625], ["O", 0.7512, 0.9508, 0.8795], ["Ge", 0.1285, 0.0975, 0.7708], ["O", 0.1501, 0.9536, 0.7805], ["N", 0.5448, 0.5459, 0.7552], ["Si", 0.8964, 0.4717, 0.7501], ["O", 0.2485, 0.5976, 0.6093], ["O", 0.046, 0.5818, 0.704], ["Si", 0.8324, 0.5247, 0.6264], ["Ge", 0.1767, 0.6211, 0.7292], ["O", 0.4991, 0.1633, 0.9158], ["O", 0.7888, 0.7422, 0.7296], ["Ge", 0.7821, 0.9357, 0.9572]]}, "structure_after_r2scan": {"lattice_angstrom": [[9.567, 5.524, 0.0], [-9.567, 5.524, 0.0], [0.0, 0.0, 48.641]], "sites_fractional": [["Ga", 0.9979, 0.5022, 0.5731], ["Ga", 0.1669, 0.8328, 0.578], ["Ga", 0.0041, 0.0037, 0.5771], ["Ga", 0.1725, 0.3407, 0.5753], ["Ga", 0.3314, 0.6677, 0.5763], ["Ga", 0.3394, 0.1778, 0.5808], ["Ga", 0.5032, 0.5055, 0.5754], ["Ga", 0.6674, 0.8348, 0.5747], ["Ga", 0.4969, 0.9914, 0.577], ["Ga", 0.6685, 0.3381, 0.5787], ["Ga", 0.8345, 0.6713, 0.5763], ["Ga", 0.8435, 0.1682, 0.5797], ["N", 0.1656, 0.6701, 0.5619], ["N", 0.3336, 0.0062, 0.566], ["N", 0.1733, 0.1725, 0.564], ["N", 0.3352, 0.5035, 0.5622], ["N", 0.4993, 0.8292, 0.5618], ["N", 0.5036, 0.3363, 0.5638], ["N", 0.6694, 0.669, 0.5627], ["N", 0.8377, 0.0038, 0.5635], ["N", 0.6701, 0.1658, 0.5672], ["N", 0.8308, 0.5007, 0.5625], ["N", 0.0031, 0.8374, 0.5642], ["N", 0.0029, 0.3365, 0.5637], ["Ga", 0.1672, 0.6679, 0.5228], ["Ga", 0.3329, 0.0016, 0.5249], ["Ga", 0.1686, 0.1673, 0.5241], ["Ga", 0.3335, 0.5007, 0.523], ["Ga", 0.4996, 0.8323, 0.5228], ["Ga", 0.5, 0.333, 0.5241], ["Ga", 0.6669, 0.6667, 0.5232], ["Ga", 0.8345, 0.0012, 0.5238], ["Ga", 0.6677, 0.1667, 0.5251], ["Ga", 0.8317, 0.4998, 0.5231], ["Ga", 0.0008, 0.834, 0.524], ["Ga", 0.0003, 0.333, 0.5234], ["N", 0.0, 0.5, 0.5103], ["N", 0.1667, 0.8333, 0.5103], ["N", 0.0, 0.0, 0.5103], ["N", 0.1667, 0.3333, 0.5103], ["N", 0.3333, 0.6667, 0.5103], ["N", 0.3333, 0.1667, 0.5103], ["N", 0.5, 0.5, 0.5103], ["N", 0.6667, 0.8333, 0.5103], ["N", 0.5, 0.0, 0.5103], ["N", 0.6667, 0.3333, 0.5103], ["N", 0.8333, 0.6667, 0.5103], ["N", 0.8333, 0.1667, 0.5103], ["Ga", 0.0, 0.5, 0.47], ["Ga", 0.1667, 0.8333, 0.47], ["Ga", 0.0, 0.0, 0.47], ["Ga", 0.1667, 0.3333, 0.47], ["Ga", 0.3333, 0.6667, 0.47], ["Ga", 0.3333, 0.1667, 0.47], ["Ga", 0.5, 0.5, 0.47], ["Ga", 0.6667, 0.8333, 0.47], ["Ga", 0.5, 0.0, 0.47], ["Ga", 0.6667, 0.3333, 0.47], ["Ga", 0.8333, 0.6667, 0.47], ["Ga", 0.8333, 0.1667, 0.47], ["N", 0.1667, 0.6667, 0.4569], ["N", 0.3333, 1.0, 0.4569], ["N", 0.1667, 0.1667, 0.4569], ["N", 0.3333, 0.5, 0.4569], ["N", 0.5, 0.8333, 0.4569], ["N", 0.5, 0.3333, 0.4569], ["N", 0.6667, 0.6667, 0.4569], ["N", 0.8333, 1.0, 0.4569], ["N", 0.6667, 0.1667, 0.4569], ["N", 0.8333, 0.5, 0.4569], ["N", 0.0, 0.8333, 0.4569], ["N", 1.0, 0.3333, 0.4569], ["Ga", 0.1667, 0.6667, 0.4166], ["Ga", 0.3333, 1.0, 0.4166], ["Ga", 0.1667, 0.1667, 0.4166], ["Ga", 0.3333, 0.5, 0.4166], ["Ga", 0.5, 0.8333, 0.4166], ["Ga", 0.5, 0.3333, 0.4166], ["Ga", 0.6667, 0.6667, 0.4166], ["Ga", 0.8333, 1.0, 0.4166], ["Ga", 0.6667, 0.1667, 0.4166], ["Ga", 0.8333, 0.5, 0.4166], ["Ga", 0.0, 0.8333, 0.4166], ["Ga", 1.0, 0.3333, 0.4166], ["N", 0.0, 0.5, 0.4035], ["N", 0.1667, 0.8333, 0.4035], ["N", 0.0, 0.0, 0.4035], ["N", 0.1667, 0.3333, 0.4035], ["N", 0.3333, 0.6667, 0.4035], ["N", 0.3333, 0.1667, 0.4035], ["N", 0.5, 0.5, 0.4035], ["N", 0.6667, 0.8333, 0.4035], ["N", 0.5, 0.0, 0.4035], ["N", 0.6667, 0.3333, 0.4035], ["N", 0.8333, 0.6667, 0.4035], ["N", 0.8333, 0.1667, 0.4035], ["Ga", 0.0, 0.5, 0.3633], ["Ga", 0.1667, 0.8333, 0.3633], ["Ga", 0.0, 0.0, 0.3633], ["Ga", 0.1667, 0.3333, 0.3633], ["Ga", 0.3333, 0.6667, 0.3633], ["Ga", 0.3333, 0.1667, 0.3633], ["Ga", 0.5, 0.5, 0.3633], ["Ga", 0.6667, 0.8333, 0.3633], ["Ga", 0.5, 0.0, 0.3633], ["Ga", 0.6667, 0.3333, 0.3633], ["Ga", 0.8333, 0.6667, 0.3633], ["Ga", 0.8333, 0.1667, 0.3633], ["N", 0.1667, 0.6667, 0.3501], ["N", 0.3333, 1.0, 0.3501], ["N", 0.1667, 0.1667, 0.3501], ["N", 0.3333, 0.5, 0.3501], ["N", 0.5, 0.8333, 0.3501], ["N", 0.5, 0.3333, 0.3501], ["N", 0.6667, 0.6667, 0.3501], ["N", 0.8333, 1.0, 0.3501], ["N", 0.6667, 0.1667, 0.3501], ["N", 0.8333, 0.5, 0.3501], ["N", 0.0, 0.8333, 0.3501], ["N", 1.0, 0.3333, 0.3501], ["H", 0.3333, 1.0, 0.3291], ["H", 0.1667, 0.1667, 0.3291], ["H", 0.3333, 0.5, 0.3291], ["H", 0.5, 0.8333, 0.3291], ["H", 0.6667, 0.6667, 0.3291], ["H", 0.6667, 0.1667, 0.3291], ["H", 0.8333, 0.5, 0.3291], ["H", 0.0, 0.8333, 0.3291], ["H", 1.0, 0.3333, 0.3291], ["Ga", 0.9952, 0.4963, 0.0004], ["Ga", 0.1622, 0.8304, 0.0023], ["Ga", 0.9956, 0.9915, 0.0037], ["Ga", 0.1658, 0.3345, 0.0001], ["Ga", 0.3316, 0.6696, 0.0], ["Ga", 0.3367, 0.1649, 0.9996], ["Ga", 0.4932, 0.4987, 0.9988], ["Ga", 0.6674, 0.8352, 0.0001], ["Ga", 0.4987, 0.9981, 0.0012], ["Ga", 0.6623, 0.329, 0.0007], ["Ga", 0.8309, 0.6595, 0.9983], ["Ga", 0.8387, 0.1666, 0.9985], ["N", 0.1634, 0.6634, 0.0133], ["N", 0.333, 0.9973, 0.0138], ["N", 0.167, 0.165, 0.011], ["N", 0.3288, 0.5008, 0.0134], ["N", 0.5002, 0.8336, 0.0131], ["N", 0.4973, 0.335, 0.0133], ["N", 0.6645, 0.6646, 0.0114], ["N", 0.8341, 0.001, 0.0151], ["N", 0.668, 0.1623, 0.0126], ["N", 0.8281, 0.4957, 0.0138], ["N", 0.9938, 0.8251, 0.0153], ["N", 0.0003, 0.3314, 0.0133], ["Ga", 0.1661, 0.6657, 0.0535], ["Ga", 0.3335, 0.9999, 0.0538], ["Ga", 0.1675, 0.1672, 0.0531], ["Ga", 0.3329, 0.5003, 0.0534], ["Ga", 0.5003, 0.8334, 0.0536], ["Ga", 0.5, 0.3344, 0.0532], ["Ga", 0.667, 0.6662, 0.0526], ["Ga", 0.8328, 0.0006, 0.0543], ["Ga", 0.6676, 0.1662, 0.0532], ["Ga", 0.8327, 0.5001, 0.0535], ["Ga", 0.9984, 0.8311, 0.0545], ["Ga", 0.9997, 0.3327, 0.0533], ["N", 0.0, 0.5, 0.0666], ["N", 0.1667, 0.8333, 0.0666], ["N", 0.0, 0.0, 0.0666], ["N", 0.1667, 0.3333, 0.0666], ["N", 0.3333, 0.6667, 0.0666], ["N", 0.3333, 0.1667, 0.0666], ["N", 0.5, 0.5, 0.0666], ["N", 0.6667, 0.8333, 0.0666], ["N", 0.5, 0.0, 0.0666], ["N", 0.6667, 0.3333, 0.0666], ["N", 0.8333, 0.6667, 0.0666], ["N", 0.8333, 0.1667, 0.0666], ["Ga", 0.0, 0.5, 0.1068], ["Ga", 0.1667, 0.8333, 0.1068], ["Ga", 0.0, 0.0, 0.1068], ["Ga", 0.1667, 0.3333, 0.1068], ["Ga", 0.3333, 0.6667, 0.1068], ["Ga", 0.3333, 0.1667, 0.1068], ["Ga", 0.5, 0.5, 0.1068], ["Ga", 0.6667, 0.8333, 0.1068], ["Ga", 0.5, 0.0, 0.1068], ["Ga", 0.6667, 0.3333, 0.1068], ["Ga", 0.8333, 0.6667, 0.1068], ["Ga", 0.8333, 0.1667, 0.1068], ["N", 0.1667, 0.6667, 0.12], ["N", 0.3333, 1.0, 0.12], ["N", 0.1667, 0.1667, 0.12], ["N", 0.3333, 0.5, 0.12], ["N", 0.5, 0.8333, 0.12], ["N", 0.5, 0.3333, 0.12], ["N", 0.6667, 0.6667, 0.12], ["N", 0.8333, 1.0, 0.12], ["N", 0.6667, 0.1667, 0.12], ["N", 0.8333, 0.5, 0.12], ["N", 0.0, 0.8333, 0.12], ["N", 1.0, 0.3333, 0.12], ["Ga", 0.1667, 0.6667, 0.1602], ["Ga", 0.3333, 1.0, 0.1602], ["Ga", 0.1667, 0.1667, 0.1602], ["Ga", 0.3333, 0.5, 0.1602], ["Ga", 0.5, 0.8333, 0.1602], ["Ga", 0.5, 0.3333, 0.1602], ["Ga", 0.6667, 0.6667, 0.1602], ["Ga", 0.8333, 1.0, 0.1602], ["Ga", 0.6667, 0.1667, 0.1602], ["Ga", 0.8333, 0.5, 0.1602], ["Ga", 0.0, 0.8333, 0.1602], ["Ga", 1.0, 0.3333, 0.1602], ["N", 0.0, 0.5, 0.1733], ["N", 0.1667, 0.8333, 0.1733], ["N", 0.0, 0.0, 0.1733], ["N", 0.1667, 0.3333, 0.1733], ["N", 0.3333, 0.6667, 0.1733], ["N", 0.3333, 0.1667, 0.1733], ["N", 0.5, 0.5, 0.1733], ["N", 0.6667, 0.8333, 0.1733], ["N", 0.5, 0.0, 0.1733], ["N", 0.6667, 0.3333, 0.1733], ["N", 0.8333, 0.6667, 0.1733], ["N", 0.8333, 0.1667, 0.1733], ["Ga", 0.0, 0.5, 0.2136], ["Ga", 0.1667, 0.8333, 0.2136], ["Ga", 0.0, 0.0, 0.2136], ["Ga", 0.1667, 0.3333, 0.2136], ["Ga", 0.3333, 0.6667, 0.2136], ["Ga", 0.3333, 0.1667, 0.2136], ["Ga", 0.5, 0.5, 0.2136], ["Ga", 0.6667, 0.8333, 0.2136], ["Ga", 0.5, 0.0, 0.2136], ["Ga", 0.6667, 0.3333, 0.2136], ["Ga", 0.8333, 0.6667, 0.2136], ["Ga", 0.8333, 0.1667, 0.2136], ["N", 0.1667, 0.6667, 0.2267], ["N", 0.3333, 1.0, 0.2267], ["N", 0.1667, 0.1667, 0.2267], ["N", 0.3333, 0.5, 0.2267], ["N", 0.5, 0.8333, 0.2267], ["N", 0.5, 0.3333, 0.2267], ["N", 0.6667, 0.6667, 0.2267], ["N", 0.8333, 1.0, 0.2267], ["N", 0.6667, 0.1667, 0.2267], ["N", 0.8333, 0.5, 0.2267], ["N", 0.0, 0.8333, 0.2267], ["N", 1.0, 0.3333, 0.2267], ["H", 0.3333, 1.0, 0.2477], ["H", 0.1667, 0.1667, 0.2477], ["H", 0.3333, 0.5, 0.2477], ["H", 0.5, 0.8333, 0.2477], ["H", 0.6667, 0.6667, 0.2477], ["H", 0.6667, 0.1667, 0.2477], ["H", 0.8333, 0.5, 0.2477], ["H", 0.0, 0.8333, 0.2477], ["H", 1.0, 0.3333, 0.2477], ["Si", 0.2124, 0.3136, 0.6821], ["Si", 0.1261, 0.9086, 0.8574], ["Ge", 0.9041, 0.5844, 0.8625], ["O", 0.9734, 0.1205, 0.8517], ["N", 0.507, 0.8664, 0.8195], ["O", 0.6852, 0.8427, 0.6112], ["O", 0.9561, 0.937, 0.697], ["O", 0.4836, 0.3546, 0.867], ["O", 0.239, 0.1881, 0.8372], ["O", 0.5082, 0.7976, 0.752], ["N", 0.8716, 0.1331, 0.9606], ["O", 0.1895, 0.3168, 0.6157], ["N", 0.504, 0.7681, 0.8147], ["Ge", 0.2609, 0.802, 0.8821], ["Ge", 0.4263, 0.1671, 0.7524], ["Ge", 0.3607, 0.5698, 0.8806], ["Si", 0.5116, 0.1688, 0.9494], ["O", 0.7453, 0.8363, 0.9261], ["O", 0.9092, 0.3473, 0.6784], ["O", 0.7868, 0.6129, 0.8816], ["Si", 0.894, 0.1027, 0.8807], ["N", 0.3503, 0.4362, 0.6618], ["Si", 0.4738, 0.3165, 0.697], ["O", 0.8104, 0.4157, 0.9137], ["Si", 0.3275, 0.5215, 0.9483], ["O", 0.1748, 0.3662, 0.9591], ["O", 0.1005, 0.006, 0.8776], ["O", 0.4413, 0.6356, 0.7039], ["Si", 0.6725, 0.565, 0.73], ["O", 0.8978, 0.3369, 0.734], ["O", 0.0654, 0.7461, 0.8709], ["O", 0.2633, 0.1858, 0.9132], ["O", 0.5277, 0.8615, 0.9132], ["N", 0.2945, 0.2254, 0.7624], ["Ge", 0.4484, 0.3846, 0.7779], ["Si", 0.9841, 0.5152, 0.6734], ["Si", 0.1374, 0.634, 0.6233], ["O", 0.4353, 0.8906, 0.609], ["O", 0.3175, 0.5265, 0.9158], ["O", 0.5462, 0.1171, 0.6348], ["O", 0.0657, 0.6993, 0.8108], ["Si", 0.4601, 0.9497, 0.6398], ["N", 0.3443, 0.6786, 0.9606], ["O", 0.0507, 0.9035, 0.9233], ["O", 0.0456, 0.1295, 0.7993], ["O", 0.1469, 0.7791, 0.6147], ["Si", 0.0403, 0.1705, 0.6274], ["O", 0.032, 0.3882, 0.9174], ["N", 0.6807, 0.3741, 0.6179], ["O", 0.4687, 0.513, 0.6119], ["O", 0.0506, 0.8177, 0.7317], ["Ge", 0.4439, 0.6272, 0.7404], ["Si", 0.9512, 0.2927, 0.7058], ["O", 0.4367, 0.4218, 0.8135], ["N", 0.5578, 0.6683, 0.884], ["O", 0.7712, 0.4971, 0.737], ["O", 0.9168, 0.1927, 0.6153], ["O", 0.5424, 0.2927, 0.7772], ["O", 0.9706, 0.5136, 0.6127], ["O", 0.8357, 0.6588, 0.6136], ["O", 0.8215, 0.5276, 0.8315], ["N", 0.0423, 0.9195, 0.8301], ["Si", 0.352, 0.3529, 0.8415], ["O", 0.821, 0.9714, 0.6576], ["O", 0.8688, 0.5442, 0.6592], ["N", 0.0762, 0.1812, 0.6631], ["O", 0.4904, 0.0015, 0.9586], ["O", 0.975, 0.9986, 0.7488], ["O", 0.5462, 0.8935, 0.6575], ["Si", 0.6465, 0.829, 0.9006], ["Si", 0.0374, 0.8276, 0.8007], ["Si", 0.3551, 0.3788, 0.6281], ["O", 0.8833, 0.1257, 0.7042], ["O", 0.2603, 0.5414, 0.7463], ["Si", 0.5334, 0.2563, 0.6353], ["O", 0.9438, 0.9214, 0.9668], ["Si", 0.9005, 0.5806, 0.8015], ["O", 0.3751, 0.1588, 0.9632], ["O", 0.9569, 0.4542, 0.9642], ["N", 0.3807, 0.237, 0.6207], ["N", 0.6576, 0.312, 0.9619], ["Ge", 0.6607, 0.8417, 0.6451], ["O", 0.0484, 0.5904, 0.7549], ["O", 0.6145, 0.6836, 0.6612], ["N", 0.3727, 0.986, 0.7501], ["O", 0.287, 0.7799, 0.718], ["O", 0.8488, 0.4438, 0.7831], ["O", 0.3237, 0.9062, 0.658], ["O", 0.2442, 0.0063, 0.6964], ["Ge", 0.6074, 0.5367, 0.8855], ["O", 0.2714, 0.829, 0.9173], ["O", 0.5478, 0.4353, 0.9156], ["Ge", 0.0126, 0.2493, 0.9377], ["Si", 0.105, 0.0539, 0.9085], ["O", 0.5135, 0.2455, 0.7216], ["Ge", 0.4351, 0.2683, 0.9023], ["Ge", 0.5035, 0.9276, 0.729], ["O", 0.124, 0.3608, 0.7036], ["Si", 0.9322, 0.0509, 0.6808], ["N", 0.2832, 0.4264, 0.8598], ["Ge", 0.2324, 0.9079, 0.7243], ["Ge", 0.4025, 0.831, 0.939], ["O", 0.2898, 0.9449, 0.8617], ["Si", 0.9971, 0.815, 0.9518], ["O", 0.1258, 0.5928, 0.6556], ["Ge", 0.8183, 0.4654, 0.9488], ["O", 0.8793, 0.7099, 0.7897], ["O", 0.0367, 0.0359, 0.6141], ["N", 0.8567, 0.6478, 0.9579], ["N", 0.5762, 0.4959, 0.7005], ["O", 0.1395, 0.839, 0.9657], ["Si", 0.0708, 0.0935, 0.8301], ["O", 0.3066, 0.2698, 0.7012], ["O", 0.3081, 0.6901, 0.8695], ["Si", 0.9088, 0.3699, 0.8972], ["N", 0.9983, 0.1239, 0.9101], ["O", 0.5179, 0.2833, 0.6678], ["O", 0.9699, 0.4778, 0.8717], ["Si", 0.4966, 0.5677, 0.6804], ["Ge", 0.1929, 0.956, 0.6595], ["Si", 0.9378, 0.8691, 0.727], ["O", 0.8372, 0.2125, 0.8851], ["O", 0.4467, 0.4997, 0.9624], ["O", 0.7517, 0.9502, 0.8797], ["Ge", 0.1195, 0.0915, 0.7703], ["O", 0.1419, 0.9483, 0.7808], ["N", 0.5358, 0.5373, 0.7549], ["Si", 0.8879, 0.4642, 0.7496], ["O", 0.2451, 0.596, 0.6097], ["O", 0.0372, 0.5754, 0.7042], ["Si", 0.8281, 0.5224, 0.6263], ["Ge", 0.1676, 0.6096, 0.7291], ["O", 0.499, 0.1628, 0.9155], ["O", 0.779, 0.7352, 0.7297], ["Ge", 0.7853, 0.9362, 0.9568]]}, "definitions": "The barrier for holes is the channel's valence edge less the insulator's, and that for electrons is the insulator's conduction edge less the channel's. By our own rule, the glass's valence edge passes over one filled level for every 20 anions, which in oxides usually puts it 0.2 to 0.7 eV under the highest, and with nitrogen can put it further. Its conduction edge passes over up to as many empty levels that are spread over fewer than ten atoms.", "notes_on_the_results": {"why_null": "Most of this design's stacks have no gap, so charge can cross their interfaces and pin the line-up. The mean barriers are left null, as are those of each stack with no gap."}, "run_times": ["r²SCAN and HSE06 on the channel's crystal (4 atoms): 11 s on 16 vCPUs (Intel Xeon).", "melt, quench and vibrations of the glass with PET-MAD, 6 runs (118 atoms): 2,638 to 5,033 s each on 4 vCPUs (AMD EPYC).", "r²SCAN relaxation of the glass in the DFT code, 6 runs (118 atoms): 192 to 680 s each on 16 vCPUs (AMD EPYC, Intel Xeon).", "levels of the glass in the DFT code, once with HSE06 and twice with dielectric-dependent PBE0, 6 runs (118 atoms): 280 to 522 s each on 16 vCPUs (AMD EPYC, Intel Xeon).", "melt and quench of the insulator on the channel with PET-MAD, 10 runs (303 atoms): 642 to 4,480 s each on 16 vCPUs (AMD EPYC, Intel Xeon).", "r²SCAN relaxation of the stack in the DFT code, 10 runs (393 atoms): 382 to 1,134 s each on 16 vCPUs (AMD EPYC, Intel Xeon)."]}